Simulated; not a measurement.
{"formula": "ThCN", "space_group": "C2/m", "property": "Seebeck coefficient against doping and temperature", "of": {"carriers": "electrons"}, "method": {"name": "Boltzmann equation at a constant relaxation time, on HSE06's bands with spin–orbit coupling, as our own script fitted them to its levels and r²SCAN's", "program": "The DFT code and BoltzTraP2 26.3.1", "known_error": "In our only tests with gaps over 1 eV in r²SCAN, on three oxides and TiCoSb, whose gaps reach 2.2 eV, it fell short of all 14 measured coefficients, typically by a third."}, "notes": ["BoltzTraP2 interpolated the bands from 638 k-points that symmetry leaves distinct, and misses further points near the edges by about 1 meV.", "Each mass is that of one parabolic band with as many electrons and the same conductivity or Seebeck coefficient.", "While one sign of carrier conducts, the coefficient depends on how the relaxation time changes with energy, and not on its length. The second set of values has scattering in proportion to the density of states, which in doped crystals missed measurements by more, nearly always falling short, and sometimes had the wrong sign.", "The highest power factor is sought among the dopings of 10¹⁷ to 10²¹ per cm³ that give the coefficient the carriers' own sign, and leave the Fermi level within 0.5 eV of the gap.", "Doping only moves the Fermi level in the static crystal's bands, which is crude at 10²¹ per cm³. Phonon drag and polarons are left out, and whether the crystal can be so doped or so heated isn't calculated.", "The remaining notes are on the crystal's structure and ground state.", "The gap in r²SCAN is typically 20 to 30% too narrow, by our tests."], "caution": "Some of these results are doubtful; see the notes after them.", "values": {"net_doping_per_cm3": [1e+18, 1e+19, 1e+20, 1e+21], "seebeck_coefficient_microvolt_per_K": {"300 K": [-662, -463, -264, -71], "600 K": [-715, -516, -318, -121], "900 K": [-748, -550, -352, -155]}, "seebeck_coefficient_with_scattering_by_density_of_states_microvolt_per_K": {"300 K": [-666, -468, -270, -74], "600 K": [-716, -517, -318, -114], "900 K": [-739, -541, -342, -138]}, "seebeck_coefficient_by_axis_microvolt_per_K": {"best conducting": {"300 K": [-660, -462, -263, -68], "600 K": [-711, -512, -313, -115], "900 K": [-741, -543, -344, -146]}, "second": {"300 K": [-683, -485, -286, -86], "600 K": [-737, -538, -339, -139], "900 K": [-772, -574, -375, -177]}, "third": {"300 K": [-624, -426, -230, -100], "600 K": [-744, -546, -352, -193], "900 K": [-822, -624, -427, -240]}}, "conductivity_over_relaxation_time_1e18_per_ohm_m_s": {"300 K": [0.018, 0.18, 1.8, 18], "600 K": [0.018, 0.18, 1.8, 17], "900 K": [0.017, 0.17, 1.7, 17]}, "conductivity_over_relaxation_time_by_axis_1e18_per_ohm_m_s": {"best conducting": {"300 K": [0.047, 0.47, 4.7, 44], "600 K": [0.045, 0.45, 4.5, 42], "900 K": [0.042, 0.42, 4.2, 40]}, "second": {"300 K": [0.0059, 0.059, 0.6, 7.2], "600 K": [0.0067, 0.068, 0.68, 7.5], "900 K": [0.0073, 0.073, 0.73, 7.7]}, "third": {"300 K": [0.0018, 0.017, 0.16, 1.2], "600 K": [0.0016, 0.016, 0.16, 1.8], "900 K": [0.002, 0.02, 0.2, 2.4]}}, "fermi_level_above_the_conduction_band_bottom_eV": {"300 K": [-0.15, -0.09, -0.02, 0.09], "600 K": [-0.33, -0.21, -0.09, 0.08], "900 K": [-0.53, -0.35, -0.16, 0.06]}, "conductivity_mass_in_electron_masses": {"300 K": [1.5, 1.5, 1.5, 1.6], "600 K": [1.6, 1.6, 1.6, 1.6], "900 K": [1.6, 1.6, 1.6, 1.7]}, "seebeck_mass_in_electron_masses": {"300 K": [3.7, 3.7, 3.5, 2.5], "600 K": [2.8, 2.8, 2.7, 2.3], "900 K": [2.4, 2.4, 2.4, 2.1]}, "highest_power_factor_over_relaxation_time_1e10_W_per_m_K2_s": {"300 K": 16, "600 K": 28, "900 K": 40}, "doping_at_that_power_factor_per_cm3": {"300 K": 3e+20, "600 K": 5e+20, "900 K": 8e+20}, "seebeck_coefficient_at_that_power_factor_microvolt_per_K": {"300 K": -174, "600 K": -175, "900 K": -171}, "gap_of_these_bands_eV": 2.28}, "structure": {"cell": {"a": 7.004, "b": 3.966, "c": 7.352, "beta": 94.67}, "sites": [["Th", "4i", 0.1811, 0, 0.1997], ["C", "4i", 0.4647, 0, 0.5756], ["N", "4i", 0.1543, 0, 0.8774]], "relaxed_in": "r²SCAN", "starting_structure": "a calculated one from the Materials Project"}, "ground_state": {"method": "r²SCAN", "program": "dft", "energy_above_hull_meV_per_atom": 30, "magnetic_order": "none"}, "notes_on_the_results": {"notes": ["The bands are r²SCAN's, corrected by a fit to HSE06's own levels at 66 k-points. Near the edges the fit misses a point that is left out of it by about 2 meV, on average.", "The bands have a gap of 2.28 eV, against a gap of 1.56 eV in r²SCAN with spin–orbit coupling. HSE06 places f bands only roughly, so these results would be unreliable if the narrow f bands of Th lay near a band edge, which this calculation doesn't tell.", "Within 0.3 eV of their bottom, the conduction bands have minima at Γ (one valley).", "The values without an axis are for grains of all orientations side by side. In so low a symmetry the axes are the conductivity's principal ones, which are found anew at each doping and temperature. It can conduct under 5% as well along the third as it does at best, so the coefficient there is of little use."]}, "run_times": {"this_property": ["r²SCAN+SOC single point with band energies, 4 runs (6 atoms, 96 k-points): from 10 s (bands at 112 k-points) to 13 s (bands at 261 k-points) on 16 vCPUs (AMD EPYC), summing to 47 s.", "r²SCAN+SOC single point with band energies, 3 runs (6 atoms, 96 k-points): from 15 s (bands at 18 k-points) to 22 s (bands at 24 k-points) on 4 vCPUs (Intel Xeon), summing to 56 s.", "Gaussian-process model of a hybrid's correction to the bands, 3 runs: 1 to 2 s each on 4 vCPUs (Intel Xeon), summing to 4 s.", "HSE06+SOC single point with band energies, 2 runs (6 atoms, 50 k-points, light settings): 25 s (bands at 20 k-points) and 29 s (bands at 28 k-points) on 16 vCPUs (AMD EPYC).", "BoltzTraP2, band interpolation and Boltzmann transport (6 atoms, 5 bands, 638 irreducible k-points): 9 s on 4 vCPUs (Intel Xeon).", "BoltzTraP2, band interpolation and search for valleys (6 atoms, 5 bands, 638 irreducible k-points): 7 s on 4 vCPUs (Intel Xeon).", "Together these used 32 vCPU-minutes."]}}